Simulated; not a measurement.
{"formula": "Sr3InRhO6", "space_group": "R-3c", "property": "point defect", "of": {"defect": "Mg on In's site"}, "method": {"name": "HSE06 supercell at one k-point, with the atoms held where r²SCAN left them after a search in PBEsol, and corrected for its size", "program": "VASP 6.6.1, with our DFT code for the band gap and the permittivities, and pydefect 0.10.1 for the correction", "known_error": "Only two deep acceptors' levels were checked, which were 0.06 and 0.13 eV deeper than measured; it binds localised holes less deeply than our study in r²SCAN, by up to 2 eV in the widest gaps."}, "notes": ["Charges from +1 to −1 were calculated, in a supercell of 66 atoms whose images lie 9.6 Å apart. There, at one mean-value k-point, away from Γ, VASP relaxed nine defect structures with PBEsol, and then, with r²SCAN, the best at each charge that the defect held. A relaxation stops, often at its first step in the second functional, once it is predicted to gain under 4 meV more in the first or 8 meV in the second, and that gain is counted. One that runs out of steps may have up to 50 meV left. The size correction (after Kumagai and Oba) uses a static permittivity of 12.1 to 13.8 by axis.", "Only the nearest neighbours are listed, so longer bonds may be left out.", "In such a compound of Rh, HSE06's gap may be too wide as well as too narrow, and the levels' depths err with it.", "The remaining notes are on the crystal's structure and ground state.", "The gap of an oxide of Zn, Cd, In or tetravalent Sn in r²SCAN is often half the real one."], "structure": {"cell": {"a": 9.631, "c": 11.425}, "sites": [["Sr", "18e", 0.3694, 0, 0.25], ["In", "6a", 0, 0, 0.25], ["Rh", "6b", 0, 0, 0], ["O", "36f", 0.0206, 0.1748, 0.385]], "relaxed_in": "r²SCAN", "starting_structure": "a calculated one from the Materials Project"}, "values": {"host_band_gap_eV": 3.32, "stable_charges": [0, -1], "further_charges_may_be_stable": true, "transition_levels": [{"charges": "0/-1", "above_valence_band_eV": 0.82, "below_conduction_band_eV": 2.5}]}, "ground_state": {"method": "r²SCAN", "program": "our DFT code", "energy_above_hull_meV_per_atom": 0, "magnetic_order": "none"}, "notes_on_the_results": {"notes": ["VASP then ran HSE06 on three of the defect's structures and on the perfect cell, with the atoms held. Those are the states that were stable in r²SCAN or might become so, and the hybrid hasn't tested any other charge. The valence-band top is the perfect cell's highest level, moved by r²SCAN's step from its k-point to the true top, and the gap of 3.3 eV is HSE06's by our DFT code.", "As the Fermi level rises through the gap, the defect's charge goes from 0 to −1. (0/−1) lies 0.82 eV above the valence-band top and 2.50 eV below the conduction-band bottom. No positive state was found to be stable in the gap (but no starting structure put a second hole into the first one's distortion).", "Counting from the valence-band top, the study from r²SCAN's energies, in the same gap, has (0/−1) at 0.96 eV. That study's energy at a charge of 0 isn't plain r²SCAN's, whose self-interaction tends to spread a carrier. The trapped hole's energy is taken from its orbital, as calculated in the same structure without that carrier.", "At a charge of −1, it has 6 O at 2.17 Å, where In had 6 O at 2.22 Å. At a charge of 0, with one unpaired electron and 70% of the atoms' spin on one Rh, it has 6 O at 2.13 to 2.29 Å, where In had 6 O at 2.22 Å.", "With self-interaction taken out, the study in r²SCAN traps a hole 0.96 eV from the valence-band top, at a charge of 0. Methods can differ by half an eV or more on such a carrier, even on one structure."]}, "run_times": {"this_property": ["Our DFT code, r²SCAN single point (22 atoms, 32 k-points): 10 s on 4 vCPUs (AMD EPYC).", "Our DFT code, HSE06 single point (22 atoms, 32 k-points): 38 s on 16 vCPUs (AMD EPYC).", "Our DFT code, r²SCAN single point with band energies (22 atoms, 54 k-points, bands at 4 k-points): 15 s on 4 vCPUs (AMD EPYC).", "Our DFT code, r²SCAN DFPT Γ-point phonons, permittivity and Born charges with their ground state (22 atoms, 54 k-points, further k-points of its own for the field's response): 60 s on 16 vCPUs (AMD EPYC).", "pydefect, finite-size charge corrections, 13 runs: 2 to 4 s each on 4 vCPUs (AMD EPYC), summing to 33 s.", "Its runs, timed or not, include those on the perfect crystal, and the semilocal search for the defect's structures."]}}